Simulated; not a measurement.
{"material": "amorphous Y₀.₉Ge₀.₁O₁.₅₅ on SiGe₃", "family": "amorphous insulators on silicon, germanium and other cubic channels", "design": {"channel": "SiGe3", "host": "Y", "guest": "Ge", "share": 0.1, "nitrogen": 0}, "what": "one periodic stack of amorphous Y₀.₉Ge₀.₁O₁.₅₅ and SiGe₃(001), with two interfaces", "formula": "Y42Ge69O89Si24", "method": "A stack is periodic, with two abrupt interfaces on SiGe₃(001), and has no native oxide, interlayer, hydrogen or fixed charge. The insulator has just enough extra anions to take the electrons of the faces' cut bonds. The channel is an unstrained, ordered cell of eight atoms, and not a random alloy. The insulator was melted and quenched between the faces by the learned potential PET-MAD, with every mass set to 25 u, under restraints that keep the channel whole, its back bonds free of anions, the anions apart and the film unpolarised. Then r²SCAN relaxed it for up to about eight steps at one k-point, with the channel's inner planes held, and lined up the two sides by the potentials at their atoms. The insulator's edges are medians over 6 cells of the glass alone, which PET-MAD quenched and r²SCAN relaxed. They are from PBE0 with 1/ε∞ of exact exchange, in one snapshot of PET-MAD's zero-point and 300 K vibrations. The channel's edges are HSE06's at r²SCAN's lattice, with the valence edge raised as spin–orbit coupling raises r²SCAN's. The code is our DFT code, but for the channel's lattice and spin–orbit shift and the glass's ε∞, which are VASP's.", "check_against_measurements": {"summary": "This method failed its check, against internal photoemission from one group on 12 channels and photoemission from seven groups on silicon. Between channels, a change in the insulator's conduction edge over the channel's valence edge was 0.68 eV off (root mean square), where 0.5 was allowed and predicting no change gives 0.70. A change of insulator was 0.69 eV off for electrons, against 0.64, and 0.87 for holes, against 0.92. Without silica, both were about twice as far off as predicting no change. Against internal photoemission, the conduction edges of insulators other than silica lay 0.5 eV too low on silicon, on average, and 0.5 eV too high on germanium. Barriers for holes were 0.7 eV too high on average, and Al₂O₃'s and HfO₂'s on silicon 0.9 to 2.3 eV too high. Nine of the alloy channels weren't compared, SiGe among them. The channel's gap, which the barrier for electrons subtracts, is unchecked, as are the density, the permittivity and the bonds.", "properties": {}}, "caveats": ["The potential feels no long-range field, and it sets where the ions near the interface end up, and so the interface's dipole. Melting eight pairs again in r²SCAN moved their mean barriers by up to 0.7 eV, and the standard errors leave that out.", "A stack has a gap if r²SCAN gives it over 0.3 eV at its one k-point. The others are averaged in, and the mean is unsound if they are the majority.", "By our own rule, a cell is partly crystallised if its cations' strongest Bragg peak is over half a perfect crystal's. Glassy ones have 0.15 to 0.4 of it, and some lie between.", "The hybrid's gaps of these glasses can miss those of real films by about 2 eV either way. Silica's is 9.9 eV against a measured 8.9 (Afanas'ev and Stesmans, 2000)."], "this_stack": {"electron_barrier_ev": 1.833, "hole_barrier_ev": 3.016, "r2scan_gap_at_one_k_point_ev": 1.18}, "mean_of_all_stacks": {"electron_barrier_ev": 1.948, "hole_barrier_ev": 2.901, "percent_with_a_gap": 100.0}, "partly_crystallised": false, "strongest_bragg_peak_of_the_cations": 0.192, "mean_atom_of_the_channel_faces": {"bonds_to_insulator_anions": 2.062, "bonds_to_insulator_cations": 0.0, "bonds_along_the_face": 0.0, "share_with_under_four_bonds": 0.0}, "largest_force_left_ev_angstrom": 0.079, "quench_ps": 13.8, "structure_from_learned_potential": {"lattice_angstrom": [[11.229, 0.0, 0.0], [0.0, 11.229, 0.0], [0.0, 0.0, 32.495]], "sites_fractional": [["Ge", 0.0191, 0.0253, 0.4303], ["Ge", 0.2304, 0.2379, 0.4297], ["Ge", 0.9945, 0.4723, 0.4314], ["Ge", 0.2684, 0.7861, 0.43], ["Ge", 0.5067, 0.9683, 0.4355], ["Ge", 0.7711, 0.2684, 0.4307], ["Ge", 0.5008, 0.5227, 0.437], ["Ge", 0.7324, 0.714, 0.4299], ["Ge", 0.3841, 0.1181, 0.3938], ["Ge", 0.3704, 0.6302, 0.3893], ["Ge", 0.8689, 0.1214, 0.3872], ["Ge", 0.8765, 0.6102, 0.3881], ["Si", 0.1299, 0.3743, 0.3845], ["Si", 0.1313, 0.8909, 0.3863], ["Si", 0.6245, 0.384, 0.3923], ["Si", 0.6299, 0.8623, 0.3872], ["Si", 0.2574, 0.0057, 0.3456], ["Si", 0.2509, 0.5024, 0.3458], ["Si", 0.7464, 0.9945, 0.3462], ["Si", 0.7462, 0.4959, 0.3458], ["Ge", 0.9986, 0.2489, 0.3451], ["Ge", 0.0024, 0.7523, 0.3482], ["Ge", 0.5026, 0.2528, 0.3494], ["Ge", 0.4992, 0.7488, 0.345], ["Ge", 0.1264, 0.1236, 0.3024], ["Ge", 0.3736, 0.3764, 0.3024], ["Ge", 0.1264, 0.6236, 0.3024], ["Ge", 0.3736, 0.8764, 0.3024], ["Ge", 0.6264, 0.1236, 0.3024], ["Ge", 0.8736, 0.3764, 0.3024], ["Ge", 0.6264, 0.6236, 0.3024], ["Ge", 0.8736, 0.8764, 0.3024], ["Ge", 0.0014, 0.9986, 0.2582], ["Ge", 0.2486, 0.2514, 0.2582], ["Ge", 0.0014, 0.4986, 0.2582], ["Ge", 0.2486, 0.7514, 0.2582], ["Ge", 0.5014, 0.9986, 0.2582], ["Ge", 0.7486, 0.2514, 0.2582], ["Ge", 0.5014, 0.4986, 0.2582], ["Ge", 0.7486, 0.7514, 0.2582], ["Ge", 0.3736, 0.1236, 0.215], ["Ge", 0.3736, 0.6236, 0.215], ["Ge", 0.8736, 0.1236, 0.215], ["Ge", 0.8736, 0.6236, 0.215], ["Si", 0.1264, 0.3764, 0.215], ["Si", 0.1264, 0.8764, 0.215], ["Si", 0.6264, 0.3764, 0.215], ["Si", 0.6264, 0.8764, 0.215], ["Si", 0.2486, 0.9986, 0.1728], ["Si", 0.2486, 0.4986, 0.1728], ["Si", 0.7486, 0.9986, 0.1728], ["Si", 0.7486, 0.4986, 0.1728], ["Ge", 0.0014, 0.2514, 0.1728], ["Ge", 0.0014, 0.7514, 0.1728], ["Ge", 0.5014, 0.2514, 0.1728], ["Ge", 0.5014, 0.7514, 0.1728], ["Ge", 0.1264, 0.1236, 0.1296], ["Ge", 0.3736, 0.3764, 0.1296], ["Ge", 0.1264, 0.6236, 0.1296], ["Ge", 0.3736, 0.8764, 0.1296], ["Ge", 0.6264, 0.1236, 0.1296], ["Ge", 0.8736, 0.3764, 0.1296], ["Ge", 0.6264, 0.6236, 0.1296], ["Ge", 0.8736, 0.8764, 0.1296], ["Ge", 0.9941, 0.0094, 0.0854], ["Ge", 0.2464, 0.2514, 0.0869], ["Ge", 0.9958, 0.5045, 0.0822], ["Ge", 0.2413, 0.7602, 0.0818], ["Ge", 0.5068, 0.9954, 0.0825], ["Ge", 0.7534, 0.2503, 0.084], ["Ge", 0.4917, 0.5081, 0.0855], ["Ge", 0.7534, 0.7508, 0.082], ["Ge", 0.3686, 0.1218, 0.0437], ["Ge", 0.3573, 0.6232, 0.0386], ["Ge", 0.8529, 0.1032, 0.0381], ["Ge", 0.872, 0.6293, 0.0321], ["Si", 0.1189, 0.3689, 0.0438], ["Si", 0.125, 0.9051, 0.0392], ["Si", 0.628, 0.3902, 0.0463], ["Si", 0.6375, 0.8757, 0.0358], ["Si", 0.2283, 0.0487, 0.9939], ["Si", 0.2587, 0.4611, 0.0007], ["Si", 0.7323, 0.9334, 0.9705], ["Si", 0.7066, 0.5231, 0.9949], ["Ge", 0.9989, 0.2324, 0.0002], ["Ge", 0.9936, 0.7951, 0.9935], ["Ge", 0.4904, 0.2677, 0.0084], ["Ge", 0.5043, 0.7416, 0.9995], ["Y", 0.4545, 0.744, 0.6099], ["Y", 0.6566, 0.1251, 0.7346], ["Ge", 0.3921, 0.1441, 0.7641], ["O", 0.9969, 0.2688, 0.6599], ["Y", 0.9097, 0.5722, 0.5381], ["O", 0.7343, 0.6485, 0.5495], ["O", 0.7238, 0.9473, 0.7444], ["O", 0.578, 0.0453, 0.6778], ["O", 0.1241, 0.4603, 0.6331], ["O", 0.1478, 0.4463, 0.8743], ["O", 0.7078, 0.0702, 0.9585], ["O", 0.908, 0.8396, 0.5511], ["O", 0.0059, 0.0179, 0.7019], ["Y", 0.3899, 0.9072, 0.8102], ["Y", 0.2321, 0.9419, 0.618], ["Ge", 0.719, 0.1143, 0.8481], ["Y", 0.0914, 0.5969, 0.9145], ["O", 0.6695, 0.2094, 0.598], ["O", 0.8142, 0.7641, 0.4712], ["O", 0.5383, 0.2316, 0.9572], ["Y", 0.8658, 0.2721, 0.6017], ["O", 0.4068, 0.9228, 0.8801], ["Y", 0.5828, 0.3811, 0.6131], ["O", 0.9401, 0.2796, 0.9526], ["Y", 0.8539, 0.8032, 0.8983], ["O", 0.1989, 0.9291, 0.815], ["O", 0.8332, 0.1961, 0.7225], ["O", 0.3338, 0.6194, 0.5681], ["Y", 0.4991, 0.2939, 0.8377], ["O", 0.1238, 0.8313, 0.7413], ["O", 0.5159, 0.3133, 0.6751], ["O", 0.407, 0.7841, 0.7424], ["O", 0.4216, 0.5079, 0.4849], ["O", 0.5817, 0.9703, 0.4829], ["Y", 0.2023, 0.9074, 0.8959], ["Y", 0.6349, 0.166, 0.5319], ["Y", 0.9655, 0.4799, 0.6731], ["O", 0.5647, 0.3824, 0.5438], ["O", 0.9908, 0.9586, 0.4765], ["O", 0.7237, 0.4432, 0.9538], ["O", 0.9059, 0.6169, 0.9006], ["O", 0.0897, 0.6622, 0.5472], ["Y", 0.525, 0.7527, 0.8912], ["O", 0.4898, 0.2679, 0.7547], ["O", 0.6025, 0.7928, 0.6515], ["O", 0.8369, 0.192, 0.8733], ["O", 0.437, 0.5874, 0.9002], ["O", 0.4296, 0.9609, 0.6043], ["Y", 0.5656, 0.8592, 0.714], ["O", 0.249, 0.1186, 0.6402], ["O", 0.6007, 0.6165, 0.9787], ["O", 0.2727, 0.1298, 0.732], ["O", 0.4479, 0.4646, 0.8144], ["Y", 0.0988, 0.7579, 0.8078], ["Y", 0.051, 0.298, 0.5144], ["O", 0.0084, 0.1437, 0.7929], ["O", 0.0454, 0.5036, 0.482], ["O", 0.7834, 0.436, 0.632], ["O", 0.073, 0.8301, 0.6207], ["O", 0.0739, 0.778, 0.9464], ["O", 0.2364, 0.6349, 0.7871], ["O", 0.1421, 0.1063, 0.8884], ["O", 0.6484, 0.7157, 0.7585], ["O", 0.7857, 0.9733, 0.844], ["Y", 0.5527, 0.5814, 0.5365], ["O", 0.6192, 0.4717, 0.739], ["O", 0.2946, 0.7583, 0.6482], ["O", 0.1395, 0.1592, 0.9802], ["O", 0.1039, 0.1528, 0.4488], ["O", 0.6159, 0.6238, 0.4567], ["Y", 0.2283, 0.5653, 0.5136], ["Y", 0.4223, 0.9487, 0.533], ["Y", 0.3813, 0.319, 0.5315], ["O", 0.8295, 0.8355, 0.6377], ["O", 0.5251, 0.781, 0.5442], ["Y", 0.7357, 0.6389, 0.633], ["O", 0.7126, 0.7132, 0.8586], ["Y", 0.6932, 0.9856, 0.6257], ["O", 0.6337, 0.3742, 0.8837], ["O", 0.4602, 0.7366, 0.8279], ["O", 0.3886, 0.2941, 0.6001], ["O", 0.3763, 0.1423, 0.817], ["Y", 0.497, 0.4305, 0.9293], ["O", 0.7172, 0.2079, 0.475], ["O", 0.8364, 0.635, 0.6917], ["O", 0.1973, 0.7321, 0.4742], ["O", 0.927, 0.4301, 0.7362], ["O", 0.0043, 0.8774, 0.8641], ["O", 0.3789, 0.3805, 0.988], ["O", 0.8715, 0.8825, 0.9668], ["Y", 0.0869, 0.8463, 0.5181], ["O", 0.9112, 0.7361, 0.7735], ["O", 0.1912, 0.7103, 0.8715], ["Y", 0.7575, 0.8308, 0.7959], ["Y", 0.1767, 0.2881, 0.6117], ["O", 0.5627, 0.5752, 0.6072], ["Y", 0.7917, 0.5651, 0.7528], ["O", 0.3873, 0.5121, 0.7198], ["Ge", 0.9288, 0.1424, 0.6831], ["O", 0.3733, 0.3292, 0.8903], ["Y", 0.7136, 0.8365, 0.5234], ["O", 0.2975, 0.0086, 0.9524], ["Ge", 0.4943, 0.3984, 0.7195], ["Y", 0.1926, 0.2904, 0.9098], ["O", 0.8441, 0.0973, 0.641], ["Y", 0.963, 0.7911, 0.7026], ["O", 0.0401, 0.2071, 0.5721], ["Y", 0.2498, 0.6846, 0.7186], ["O", 0.446, 0.1405, 0.5263], ["O", 0.0821, 0.6476, 0.6844], ["O", 0.899, 0.3523, 0.4484], ["O", 0.6752, 0.8677, 0.929], ["O", 0.1969, 0.3896, 0.5475], ["Y", 0.7466, 0.2504, 0.9328], ["O", 0.4597, 0.8206, 0.9555], ["O", 0.1916, 0.4758, 0.957], ["Y", 0.4844, 0.6176, 0.7737], ["O", 0.8976, 0.3853, 0.5452], ["Y", 0.1257, 0.0276, 0.7554], ["Y", 0.4961, 0.0243, 0.9301], ["Y", 0.8853, 0.2963, 0.7802], ["Ge", 0.935, 0.7939, 0.6012], ["Y", 0.4354, 0.1433, 0.64], ["O", 0.2328, 0.9261, 0.5506], ["O", 0.9283, 0.6348, 0.6059], ["O", 0.8154, 0.4592, 0.8119], ["Y", 0.3043, 0.5509, 0.8483], ["O", 0.5907, 0.1226, 0.878], ["O", 0.2546, 0.3095, 0.4762], ["O", 0.3777, 0.883, 0.4547], ["O", 0.6964, 0.1931, 0.8017], ["Y", 0.9891, 0.0702, 0.8534], ["Y", 0.7624, 0.5214, 0.8694], ["O", 0.6795, 0.9921, 0.5599], ["O", 0.4899, 0.0181, 0.7594], ["Y", 0.1649, 0.6358, 0.6133]]}, "structure_after_r2scan": {"lattice_angstrom": [[11.229, 0.0, 0.0], [0.0, 11.229, 0.0], [0.0, 0.0, 32.495]], "sites_fractional": [["Ge", 0.0166, 0.0234, 0.43], ["Ge", 0.2258, 0.2351, 0.4313], ["Ge", 0.9896, 0.4655, 0.4306], ["Ge", 0.2635, 0.7798, 0.4303], ["Ge", 0.4997, 0.9598, 0.4369], ["Ge", 0.7655, 0.2641, 0.4317], ["Ge", 0.4978, 0.5268, 0.4366], ["Ge", 0.7384, 0.7065, 0.4336], ["Ge", 0.3822, 0.1159, 0.3958], ["Ge", 0.3682, 0.6297, 0.3885], ["Ge", 0.8666, 0.1212, 0.3878], ["Ge", 0.8762, 0.6083, 0.3883], ["Si", 0.1292, 0.3701, 0.3851], ["Si", 0.1305, 0.8899, 0.387], ["Si", 0.6219, 0.3831, 0.3938], ["Si", 0.6338, 0.8606, 0.3906], ["Si", 0.257, 0.0044, 0.3459], ["Si", 0.2487, 0.4999, 0.3455], ["Si", 0.746, 0.9936, 0.3464], ["Si", 0.7443, 0.4944, 0.3459], ["Ge", 0.997, 0.2475, 0.3449], ["Ge", 0.0025, 0.7522, 0.3479], ["Ge", 0.5013, 0.2513, 0.3497], ["Ge", 0.5019, 0.7498, 0.3457], ["Ge", 0.1264, 0.1236, 0.3024], ["Ge", 0.3736, 0.3764, 0.3024], ["Ge", 0.1264, 0.6236, 0.3024], ["Ge", 0.3736, 0.8764, 0.3024], ["Ge", 0.6264, 0.1236, 0.3024], ["Ge", 0.8736, 0.3764, 0.3024], ["Ge", 0.6264, 0.6236, 0.3024], ["Ge", 0.8736, 0.8764, 0.3024], ["Ge", 0.0014, 0.9986, 0.2582], ["Ge", 0.2486, 0.2514, 0.2582], ["Ge", 0.0014, 0.4986, 0.2582], ["Ge", 0.2486, 0.7514, 0.2582], ["Ge", 0.5014, 0.9986, 0.2582], ["Ge", 0.7486, 0.2514, 0.2582], ["Ge", 0.5014, 0.4986, 0.2582], ["Ge", 0.7486, 0.7514, 0.2582], ["Ge", 0.3736, 0.1236, 0.215], ["Ge", 0.3736, 0.6236, 0.215], ["Ge", 0.8736, 0.1236, 0.215], ["Ge", 0.8736, 0.6236, 0.215], ["Si", 0.1264, 0.3764, 0.215], ["Si", 0.1264, 0.8764, 0.215], ["Si", 0.6264, 0.3764, 0.215], ["Si", 0.6264, 0.8764, 0.215], ["Si", 0.2486, 0.9986, 0.1728], ["Si", 0.2486, 0.4986, 0.1728], ["Si", 0.7486, 0.9986, 0.1728], ["Si", 0.7486, 0.4986, 0.1728], ["Ge", 0.0014, 0.2514, 0.1728], ["Ge", 0.0014, 0.7514, 0.1728], ["Ge", 0.5014, 0.2514, 0.1728], ["Ge", 0.5014, 0.7514, 0.1728], ["Ge", 0.1264, 0.1236, 0.1296], ["Ge", 0.3736, 0.3764, 0.1296], ["Ge", 0.1264, 0.6236, 0.1296], ["Ge", 0.3736, 0.8764, 0.1296], ["Ge", 0.6264, 0.1236, 0.1296], ["Ge", 0.8736, 0.3764, 0.1296], ["Ge", 0.6264, 0.6236, 0.1296], ["Ge", 0.8736, 0.8764, 0.1296], ["Ge", 0.9946, 0.0081, 0.0857], ["Ge", 0.2474, 0.2494, 0.0877], ["Ge", 0.9976, 0.502, 0.0831], ["Ge", 0.2425, 0.7573, 0.0825], ["Ge", 0.508, 0.9929, 0.0833], ["Ge", 0.7549, 0.2488, 0.0846], ["Ge", 0.4916, 0.5069, 0.0859], ["Ge", 0.7548, 0.7483, 0.0822], ["Ge", 0.3685, 0.1173, 0.0447], ["Ge", 0.3558, 0.6188, 0.0385], ["Ge", 0.85, 0.0981, 0.0385], ["Ge", 0.8723, 0.6223, 0.0323], ["Si", 0.1183, 0.3646, 0.0448], ["Si", 0.1245, 0.9001, 0.0399], ["Si", 0.6273, 0.3861, 0.0473], ["Si", 0.6365, 0.872, 0.0369], ["Si", 0.2282, 0.0432, 0.9955], ["Si", 0.2584, 0.4548, 0.0023], ["Si", 0.7297, 0.9238, 0.9715], ["Si", 0.7048, 0.5162, 0.9957], ["Ge", 0.999, 0.2274, 0.0025], ["Ge", 0.992, 0.7888, 0.9951], ["Ge", 0.4903, 0.2622, 0.0103], ["Ge", 0.5045, 0.7358, 0.0013], ["Y", 0.4371, 0.7287, 0.6124], ["Y", 0.6547, 0.1057, 0.736], ["Ge", 0.3933, 0.124, 0.7657], ["O", 0.981, 0.2543, 0.6584], ["Y", 0.8931, 0.5731, 0.535], ["O", 0.7146, 0.6385, 0.5554], ["O", 0.7206, 0.9273, 0.743], ["O", 0.5578, 0.0288, 0.6819], ["O", 0.1091, 0.4441, 0.6334], ["O", 0.1476, 0.4349, 0.8768], ["O", 0.706, 0.0595, 0.9579], ["O", 0.8958, 0.8287, 0.552], ["O", 0.9964, 0.0056, 0.7007], ["Y", 0.3771, 0.8802, 0.8104], ["Y", 0.2096, 0.924, 0.6181], ["Ge", 0.7185, 0.0995, 0.8491], ["Y", 0.0863, 0.5851, 0.916], ["O", 0.664, 0.202, 0.5928], ["O", 0.8173, 0.7258, 0.4797], ["O", 0.5398, 0.2218, 0.9599], ["Y", 0.8487, 0.2642, 0.5999], ["O", 0.3994, 0.9064, 0.8807], ["Y", 0.5632, 0.3588, 0.6139], ["O", 0.9389, 0.2732, 0.9547], ["Y", 0.8464, 0.7925, 0.8985], ["O", 0.1872, 0.9188, 0.8129], ["O", 0.8275, 0.1823, 0.7238], ["O", 0.3229, 0.6024, 0.5679], ["Y", 0.4916, 0.2768, 0.8392], ["O", 0.1125, 0.8177, 0.7405], ["O", 0.4988, 0.2966, 0.6767], ["O", 0.3965, 0.7683, 0.7448], ["O", 0.4146, 0.5123, 0.4833], ["O", 0.5741, 0.9613, 0.4849], ["Y", 0.1955, 0.8937, 0.8988], ["Y", 0.6199, 0.1447, 0.5296], ["Y", 0.9495, 0.4658, 0.6725], ["O", 0.536, 0.3708, 0.5457], ["O", 0.9785, 0.9493, 0.4744], ["O", 0.7201, 0.4353, 0.9545], ["O", 0.9012, 0.6068, 0.9004], ["O", 0.0784, 0.652, 0.5466], ["Y", 0.5176, 0.7373, 0.8933], ["O", 0.4907, 0.2484, 0.7564], ["O", 0.5846, 0.7771, 0.6535], ["O", 0.8373, 0.1735, 0.8751], ["O", 0.4318, 0.5714, 0.903], ["O", 0.4066, 0.9465, 0.6083], ["Y", 0.5563, 0.8417, 0.7159], ["O", 0.213, 0.0983, 0.6421], ["O", 0.6022, 0.6127, 0.9805], ["O", 0.2917, 0.0987, 0.7266], ["O", 0.4416, 0.4486, 0.8172], ["Y", 0.0877, 0.7467, 0.808], ["Y", 0.0334, 0.2955, 0.5138], ["O", 0.0108, 0.1314, 0.7908], ["O", 0.036, 0.4997, 0.4816], ["O", 0.7661, 0.4214, 0.6333], ["O", 0.0499, 0.8141, 0.6274], ["O", 0.0732, 0.7675, 0.9483], ["O", 0.2265, 0.6241, 0.7885], ["O", 0.1352, 0.092, 0.8904], ["O", 0.6376, 0.6998, 0.7615], ["O", 0.7831, 0.9572, 0.8448], ["Y", 0.5301, 0.5681, 0.5395], ["O", 0.6102, 0.4573, 0.7402], ["O", 0.2755, 0.7392, 0.649], ["O", 0.1398, 0.1535, 0.9818], ["O", 0.1015, 0.1478, 0.4513], ["O", 0.6117, 0.6263, 0.4574], ["Y", 0.2183, 0.5522, 0.5123], ["Y", 0.4057, 0.9343, 0.5355], ["Y", 0.3612, 0.2978, 0.5352], ["O", 0.8068, 0.8226, 0.6363], ["O", 0.5082, 0.7687, 0.5469], ["Y", 0.7191, 0.6211, 0.6315], ["O", 0.7031, 0.7003, 0.8603], ["Y", 0.6697, 0.9708, 0.6273], ["O", 0.6322, 0.3578, 0.8847], ["O", 0.443, 0.7106, 0.8309], ["O", 0.3686, 0.2637, 0.604], ["O", 0.3545, 0.1403, 0.8164], ["Y", 0.4952, 0.4129, 0.9301], ["O", 0.7161, 0.2033, 0.4771], ["O", 0.8238, 0.623, 0.6915], ["O", 0.1907, 0.723, 0.474], ["O", 0.9178, 0.4174, 0.7361], ["O", 0.0016, 0.8645, 0.8658], ["O", 0.378, 0.3738, 0.9899], ["O", 0.8685, 0.8716, 0.9678], ["Y", 0.0709, 0.8327, 0.5158], ["O", 0.9023, 0.7202, 0.7755], ["O", 0.1853, 0.7004, 0.8731], ["Y", 0.75, 0.8164, 0.7964], ["Y", 0.1537, 0.2706, 0.6114], ["O", 0.5422, 0.5555, 0.6102], ["Y", 0.7841, 0.5523, 0.7531], ["O", 0.3765, 0.4915, 0.7233], ["Ge", 0.9152, 0.1281, 0.6822], ["O", 0.3725, 0.3033, 0.8938], ["Y", 0.6952, 0.82, 0.5256], ["O", 0.2953, 0.0008, 0.9538], ["Ge", 0.4866, 0.3805, 0.7215], ["Y", 0.1888, 0.2757, 0.9112], ["O", 0.8179, 0.0863, 0.6433], ["Y", 0.9538, 0.7768, 0.7001], ["O", 0.0188, 0.1955, 0.5699], ["Y", 0.2368, 0.6675, 0.7191], ["O", 0.4288, 0.1235, 0.5253], ["O", 0.0701, 0.6279, 0.6861], ["O", 0.8954, 0.3463, 0.4493], ["O", 0.6714, 0.8554, 0.9306], ["O", 0.1805, 0.3779, 0.5494], ["Y", 0.7489, 0.24, 0.9343], ["O", 0.4561, 0.8115, 0.9568], ["O", 0.19, 0.4691, 0.9589], ["Y", 0.4749, 0.5988, 0.7748], ["O", 0.8871, 0.3872, 0.5458], ["Y", 0.1247, 0.0148, 0.7515], ["Y", 0.4924, 0.0122, 0.9299], ["Y", 0.8825, 0.283, 0.7801], ["Ge", 0.9181, 0.7815, 0.602], ["Y", 0.3978, 0.1248, 0.6515], ["O", 0.2145, 0.9083, 0.5512], ["O", 0.9165, 0.6222, 0.6056], ["O", 0.8096, 0.4457, 0.8123], ["Y", 0.2999, 0.5446, 0.8494], ["O", 0.5861, 0.1064, 0.877], ["O", 0.2462, 0.3135, 0.477], ["O", 0.372, 0.8745, 0.4564], ["O", 0.6997, 0.1759, 0.8023], ["Y", 0.9917, 0.0543, 0.8511], ["Y", 0.7569, 0.5094, 0.8696], ["O", 0.6559, 0.974, 0.5618], ["O", 0.4931, 0.9987, 0.7678], ["Y", 0.1471, 0.6176, 0.6125]]}, "definitions": "The barrier for holes is the channel's valence edge less the insulator's, and that for electrons is the insulator's conduction edge less the channel's. By our own rule, the glass's valence edge passes over one filled level for every 20 anions, which in oxides usually puts it 0.2 to 0.7 eV under the highest, and with nitrogen can put it further. Its conduction edge passes over up to as many empty levels that are spread over fewer than ten atoms.", "run_times": ["r²SCAN and HSE06 on the channel's crystal in our DFT code (8 atoms): 227 s on 16 vCPUs (AMD EPYC).", "melt, quench and vibrations of the glass with PET-MAD, 6 runs (102 atoms): 1,871 to 2,414 s each on 4 vCPUs (AMD EPYC).", "r²SCAN relaxation of the glass in our DFT code, 6 runs (102 atoms): 98 to 624 s each on 16 vCPUs (AMD EPYC, Intel Xeon).", "levels of the glass in our DFT code, once with HSE06 and twice with dielectric-dependent PBE0, 6 runs (102 atoms): 243 to 531 s each on 16 vCPUs (AMD EPYC, Intel Xeon).", "melt and quench of the insulator on the channel with PET-MAD, 10 runs (224 atoms): 868 to 2,345 s each on 16 vCPUs (AMD EPYC).", "r²SCAN relaxation of the stack in our DFT code, 10 runs (224 atoms): 247 to 515 s each on 16 vCPUs (AMD EPYC, Intel Xeon)."]}